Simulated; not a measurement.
{"material": "amorphous Sr₀.₇Ta₀.₃O₁.₄₅ on 4H-SiC", "family": "amorphous insulators on GaN and silicon carbide", "design": {"channel": "4H-SiC", "host": "Sr", "guest": "Ta", "share": 0.3, "nitrogen": 0}, "what": "one cell of amorphous Sr₀.₇Ta₀.₃O₁.₄₅", "formula": "Sr28Ta12O58", "method": "Quenched from the melt with the learned potential PET-MAD, which also gave the vibrations, and relaxed with its cell in r²SCAN (our DFT code). The gap with vibrations is from one snapshot, so its difference from the gap at rest is noisy. A gap is at Γ. It passes over one filled level for every 20 anions, and up to as many empty ones that are spread over fewer than ten atoms. Our DFT code is version 0.2.0, and VASP is version 6.6.1, in our patched build r10. PET-MAD gives forces in two ways, as the gradient of its energy and by a quicker direct prediction, which needn't agree with it. This cell was quenched with the gradient, and the glasses in the method's own check against measurements with the direct forces. The optical permittivity is from r²SCAN in VASP.", "check_against_measurements": {"summary": "Barriers for holes were compared with 18 photoemission values from three groups, mostly of simple oxides on GaN. A change of insulator within one group's values was 0.63 eV off, against 1.03 eV for predicting no change, but among the metal oxides alone it was hardly better than predicting no change. Barriers for electrons failed the same check (1.6 eV off, no better than no change), and oxynitrides, the interface's own dipole and the other properties are unchecked.", "properties": {"barrier for holes": {"bar": "missed, with an error in a change of 0.63 eV, where 0.5 was allowed and predicting no change gives 1.03", "least_change_taken_as_resolved": "0.65 eV"}}, "failed": {"barrier for electrons": "an error in a change of 1.63 eV, against a bar of 0.50 and 1.60 for predicting no change"}}, "known_limit": "Against 12 measured cases on GaN and SiC, ten of this method's conduction edges were within about 0.8 eV, as often high as low. MgO's was about 3 eV too low, and that of an oxide of Al and Ti 1.5 eV too high. So a change in the barrier for electrons between insulators was no better than predicting none.", "caveats": ["By our own rule, a cell is partly crystallised if its cations' strongest Bragg peak is over half a perfect crystal's. Glassy ones have 0.15 to 0.4 of it, and some lie between.", "The hybrid's gaps of these glasses can miss those of real films by about 2 eV either way. Silica's is 9.9 eV against a measured 8.9 (Afanas'ev and Stesmans, 2000), and MgO's barriers on GaN are 2.3 eV for holes and 0.1 for electrons, against a measured 1.2 and 2.8 (Supardan and colleagues, 2019)."], "quench_ps": 13.8, "partly_crystallised": false, "density_g_cm3": 5.304, "optical_permittivity_zz": 3.165, "gap_ev": {"r2scan": 3.776, "hse06": 4.733, "dielectric_dependent_pbe0": 6.039, "dielectric_dependent_pbe0_with_vibrations": 5.838}, "cations": {"Sr": {"anions_around": 6.214, "median_bond_angstrom": 2.545}, "Ta": {"anions_around": 5.167, "median_bond_angstrom": 1.931}}, "largest_force_left_ev_angstrom": 0.023, "structure_from_learned_potential": {"lattice_angstrom": [[12.09, 0.0, 0.0], [0.0, 12.09, 0.0], [0.0, 0.0, 12.09]], "sites_fractional": [["O", 0.7761, 0.1831, 0.4539], ["Sr", 0.1915, 0.0423, 0.3884], ["Sr", 0.3286, 0.0089, 0.9295], ["O", 0.9534, 0.7304, 0.4389], ["Sr", 0.873, 0.0025, 0.8182], ["Sr", 0.7885, 0.7762, 0.3041], ["O", 0.6086, 0.6824, 0.2944], ["O", 0.6323, 0.4508, 0.5184], ["Ta", 0.9049, 0.4426, 0.7518], ["O", 0.4496, 0.4187, 0.1183], ["O", 0.0476, 0.5154, 0.7728], ["O", 0.7802, 0.387, 0.8271], ["O", 0.5172, 0.4753, 0.3261], ["O", 0.0164, 0.6971, 0.9281], ["Ta", 0.8743, 0.4856, 0.2144], ["Sr", 0.4744, 0.8201, 0.3476], ["O", 0.9062, 0.3715, 0.6177], ["O", 0.8442, 0.9208, 0.1628], ["O", 0.3319, 0.943, 0.2426], ["Sr", 0.0198, 0.6995, 0.7274], ["Ta", 0.3615, 0.1985, 0.7044], ["Sr", 0.6949, 0.7153, 0.682], ["O", 0.2508, 0.4691, 0.9557], ["O", 0.7558, 0.3947, 0.161], ["O", 0.2157, 0.2466, 0.766], ["Ta", 0.5419, 0.7404, 0.9117], ["O", 0.9783, 0.4645, 0.3315], ["O", 0.532, 0.9019, 0.6348], ["O", 0.0896, 0.8131, 0.5851], ["Sr", 0.3398, 0.2973, 0.9914], ["O", 0.4836, 0.8819, 0.9127], ["Sr", 0.4758, 0.0833, 0.2326], ["O", 0.3164, 0.8927, 0.5246], ["Sr", 0.8805, 0.0717, 0.3235], ["O", 0.8734, 0.8462, 0.6636], ["O", 0.1961, 0.8287, 0.8275], ["O", 0.9746, 0.4043, 0.1166], ["Sr", 0.1651, 0.6988, 0.4411], ["Sr", 0.1157, 0.3282, 0.2529], ["O", 0.9541, 0.1429, 0.9459], ["Ta", 0.4101, 0.3557, 0.2573], ["Sr", 0.3729, 0.7398, 0.6506], ["Sr", 0.9163, 0.176, 0.5903], ["O", 0.0002, 0.909, 0.9526], ["Sr", 0.8786, 0.5408, 0.4916], ["Ta", 0.6141, 0.5853, 0.4247], ["O", 0.4262, 0.1861, 0.8493], ["Sr", 0.8458, 0.7833, 0.0144], ["O", 0.0016, 0.3389, 0.8617], ["O", 0.4994, 0.6616, 0.0366], ["Sr", 0.6127, 0.541, 0.1529], ["Ta", 0.7087, 0.0139, 0.1068], ["O", 0.0164, 0.0076, 0.5046], ["O", 0.0373, 0.104, 0.7444], ["O", 0.1776, 0.1579, 0.971], ["O", 0.4001, 0.3452, 0.6673], ["Sr", 0.8306, 0.2883, 0.0083], ["Sr", 0.3305, 0.5836, 0.1002], ["O", 0.7896, 0.1402, 0.151], ["Ta", 0.9448, 0.8639, 0.5242], ["O", 0.8185, 0.9183, 0.4424], ["O", 0.0638, 0.1438, 0.2781], ["Ta", 0.4244, 0.9997, 0.5734], ["O", 0.5774, 0.0898, 0.0531], ["Sr", 0.1684, 0.9752, 0.6629], ["O", 0.2883, 0.4209, 0.3305], ["Sr", 0.5838, 0.0478, 0.8367], ["Sr", 0.6477, 0.3026, 0.6652], ["Ta", 0.2301, 0.8347, 0.1988], ["Sr", 0.0298, 0.0473, 0.101], ["Sr", 0.0656, 0.5126, 0.979], ["Sr", 0.3892, 0.4694, 0.5053], ["O", 0.7594, 0.5176, 0.334], ["O", 0.3503, 0.0181, 0.7334], ["O", 0.7494, 0.1182, 0.7092], ["O", 0.7232, 0.6734, 0.4937], ["Sr", 0.2368, 0.4564, 0.7509], ["O", 0.3045, 0.7168, 0.2694], ["O", 0.6267, 0.9435, 0.2231], ["Sr", 0.6833, 0.3222, 0.3518], ["O", 0.493, 0.0133, 0.434], ["O", 0.2986, 0.1253, 0.5638], ["O", 0.2533, 0.5899, 0.5937], ["O", 0.3234, 0.2429, 0.1868], ["Sr", 0.6781, 0.0313, 0.5357], ["O", 0.1184, 0.865, 0.2941], ["O", 0.1952, 0.9222, 0.0595], ["O", 0.857, 0.6255, 0.1495], ["O", 0.1824, 0.7182, 0.0791], ["Ta", 0.1191, 0.8115, 0.9583], ["O", 0.5011, 0.6711, 0.782], ["O", 0.7391, 0.9612, 0.96], ["Ta", 0.0747, 0.1998, 0.8616], ["O", 0.6937, 0.7375, 0.8921], ["O", 0.5078, 0.1399, 0.6383], ["O", 0.4898, 0.6518, 0.4951], ["O", 0.5012, 0.2528, 0.3282], ["O", 0.8503, 0.5805, 0.7004]]}, "structure_after_r2scan": {"lattice_angstrom": [[11.774, 0.309, 0.005], [0.309, 12.316, -0.069], [0.005, -0.069, 11.996]], "sites_fractional": [["O", 0.7879, 0.1833, 0.4437], ["Sr", 0.1908, 0.036, 0.3969], ["Sr", 0.359, 0.022, 0.9578], ["O", 0.9501, 0.7218, 0.443], ["Sr", 0.8807, 0.0114, 0.8192], ["Sr", 0.7802, 0.7802, 0.3052], ["O", 0.6003, 0.6835, 0.2917], ["O", 0.6258, 0.455, 0.5144], ["Ta", 0.8961, 0.4449, 0.7547], ["O", 0.4581, 0.4138, 0.1131], ["O", 0.0429, 0.5068, 0.7784], ["O", 0.7689, 0.3948, 0.831], ["O", 0.5191, 0.4796, 0.3169], ["O", 0.0197, 0.7011, 0.915], ["Ta", 0.881, 0.4914, 0.2175], ["Sr", 0.4616, 0.8223, 0.3556], ["O", 0.8988, 0.3722, 0.6198], ["O", 0.832, 0.9178, 0.1592], ["O", 0.3228, 0.9424, 0.2468], ["Sr", 0.0361, 0.6851, 0.7126], ["Ta", 0.3635, 0.199, 0.7071], ["Sr", 0.6948, 0.7349, 0.6831], ["O", 0.2434, 0.4708, 0.9651], ["O", 0.7614, 0.4022, 0.162], ["O", 0.217, 0.2553, 0.7761], ["Ta", 0.5325, 0.7312, 0.9068], ["O", 0.9944, 0.4846, 0.3343], ["O", 0.5612, 0.9135, 0.6452], ["O", 0.1106, 0.8011, 0.5659], ["Sr", 0.3423, 0.3001, 0.992], ["O", 0.4868, 0.8752, 0.9078], ["Sr", 0.4665, 0.0877, 0.2498], ["O", 0.3314, 0.8937, 0.5371], ["Sr", 0.8854, 0.062, 0.3121], ["O", 0.8915, 0.8467, 0.6656], ["O", 0.201, 0.8025, 0.8081], ["O", 0.9818, 0.4, 0.1234], ["Sr", 0.149, 0.6446, 0.4186], ["Sr", 0.1234, 0.3246, 0.2557], ["O", 0.9581, 0.1441, 0.9528], ["Ta", 0.4148, 0.3641, 0.2548], ["Sr", 0.3444, 0.7263, 0.6433], ["Sr", 0.9258, 0.1788, 0.5866], ["O", 0.0113, 0.9119, 0.9491], ["Sr", 0.8718, 0.5417, 0.4976], ["Ta", 0.6057, 0.5877, 0.4219], ["O", 0.4385, 0.1924, 0.8489], ["Sr", 0.8484, 0.7883, 0.0076], ["O", 0.9916, 0.3382, 0.8694], ["O", 0.4783, 0.6569, 0.0293], ["Sr", 0.612, 0.5466, 0.1445], ["Ta", 0.6945, 0.0104, 0.1072], ["O", 0.0244, 0.0019, 0.513], ["O", 0.0466, 0.1091, 0.7484], ["O", 0.1847, 0.1602, 0.9781], ["O", 0.402, 0.3417, 0.6676], ["Sr", 0.8256, 0.2891, 0.0104], ["Sr", 0.3198, 0.5791, 0.1124], ["O", 0.7594, 0.1395, 0.1533], ["Ta", 0.9573, 0.859, 0.523], ["O", 0.8281, 0.9183, 0.439], ["O", 0.0676, 0.1452, 0.281], ["Ta", 0.4352, 0.9975, 0.5861], ["O", 0.5452, 0.0708, 0.0549], ["Sr", 0.1747, 0.9654, 0.6719], ["O", 0.2873, 0.4418, 0.3214], ["Sr", 0.5867, 0.0395, 0.8227], ["Sr", 0.6437, 0.3071, 0.6723], ["Ta", 0.2213, 0.8385, 0.1946], ["Sr", 0.0568, 0.0501, 0.098], ["Sr", 0.0517, 0.5185, 0.9833], ["Sr", 0.3948, 0.4613, 0.5073], ["O", 0.7618, 0.5221, 0.3348], ["O", 0.3616, 0.0236, 0.7447], ["O", 0.758, 0.1271, 0.704], ["O", 0.7089, 0.6764, 0.496], ["Sr", 0.2391, 0.4543, 0.7593], ["O", 0.2854, 0.7215, 0.2778], ["O", 0.6184, 0.943, 0.2287], ["Sr", 0.6912, 0.3251, 0.3457], ["O", 0.4937, 0.012, 0.4406], ["O", 0.2961, 0.1226, 0.573], ["O", 0.2358, 0.5719, 0.5938], ["O", 0.323, 0.2537, 0.1908], ["Sr", 0.6857, 0.0436, 0.5276], ["O", 0.0939, 0.8918, 0.2653], ["O", 0.217, 0.9114, 0.0443], ["O", 0.866, 0.623, 0.1425], ["O", 0.1724, 0.7199, 0.08], ["Ta", 0.1278, 0.8056, 0.9462], ["O", 0.4969, 0.6735, 0.7687], ["O", 0.7368, 0.9662, 0.9549], ["Ta", 0.0774, 0.2037, 0.8672], ["O", 0.6895, 0.7218, 0.9025], ["O", 0.5128, 0.1402, 0.6369], ["O", 0.4695, 0.6484, 0.4868], ["O", 0.5024, 0.2619, 0.3364], ["O", 0.8449, 0.5832, 0.702]]}, "run_times": ["r²SCAN and HSE06 on the channel's crystal in our DFT code (8 atoms): 8 s on 16 vCPUs (Intel Xeon).", "melt and quench of the insulator on the channel with PET-MAD, 10 runs (278 atoms): 995 to 1,863 s each on 16 vCPUs (AMD EPYC).", "r²SCAN relaxation of the stack in our DFT code, 10 runs (374 atoms): 281 to 1,014 s each on 16 vCPUs (AMD EPYC, Intel Xeon).", "melt, quench and vibrations of the glass with PET-MAD, on its energy's gradient, 6 runs (98 atoms): 3,534 to 4,335 s each on 4 vCPUs (AMD EPYC).", "r²SCAN relaxation of the glass in our DFT code, 6 runs (98 atoms): 167 to 680 s each on 16 vCPUs (AMD EPYC, Intel Xeon).", "levels of the glass in our DFT code, once with HSE06 and twice with dielectric-dependent PBE0, 6 runs (98 atoms): 244 to 794 s each on 16 vCPUs (AMD EPYC, Intel Xeon)."]}